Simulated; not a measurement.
{"formula": "AgHgPO4", "space_group": "Fdd2", "property": "band gap under pressure", "method": {"name": "r²SCAN, from cells of slightly less and more volume with the shape and atoms relaxed, at 0 K", "program": "dft", "known_error": "In our tests of r²SCAN on nine mostly stiff crystals without moments, the gap's dE/d ln V was on average 1.0 eV from the measured one and its dE/dP 7 meV per GPa, though a soft crystal's error per GPa can be many times that."}, "notes": ["The slopes leave out spin–orbit coupling, which can change them.", "The remaining notes are on the crystal's structure and ground state.", "r²SCAN puts Cu's and Ag's filled d levels too high, so such a compound's gap is typically 0.8 to 1.5 eV too narrow, and can close."], "caution": "Some of these results are doubtful; see the notes after them.", "structure": {"cell": {"a": 5.869, "b": 11.789, "c": 11.086}, "sites": [["Ag", "8a", 0, 0, 0], ["Hg", "8a", 0, 0, 0.3898], ["P", "8a", 0, 0, 0.6979], ["O", "16b", 0.088, 0.1805, 0.0271], ["O", "16b", 0.1167, 0.3298, 0.86]], "relaxed_in": "r²SCAN", "starting_structure": "a calculated one, made by putting other elements into a structure from the Materials Project or the Crystallography Open Database and relaxing it with the learned potential PET-OMat"}, "values": {"gap_slope_with_pressure_meV_per_GPa": null, "gap_slope_with_log_volume_eV": null, "least_direct_gap_slope_with_log_volume_eV": null, "hydrostatic_bulk_modulus_GPa": 43.3}, "ground_state": {"method": "r²SCAN", "program": "dft", "energy_above_hull_meV_per_atom": 9, "band_gap_eV": 0.76, "band_gap_with_spin_orbit_eV": 0.74, "magnetic_order": "none"}, "notes_on_the_results": {"notes": ["With 2% less and more volume (steps of 0.02 in ln V), and the shape and atoms relaxed, the pressure changes by +0.96 and −0.77 GPa, which is a bulk modulus of 43.3 GPa. Each 1% of volume changes a by 0.20%, b by −0.34% and c by 1.14%.", "The r²SCAN gap changes by −46 meV when squeezed and by +71 meV when stretched. Those make no single slope. The squeezed side alone gives a dE/d ln V of 2.29 eV and the stretched side 3.55, and neither counts as a result.", "The least direct gap changes by −55 meV when squeezed and by +67 meV when stretched. Those make no single slope. The squeezed side alone gives a dE/d ln V of 2.73 eV and the stretched side 3.35, and neither counts as a result.", "Its elastic constants didn't settle whether the structure is mechanically stable, and these results are for it with its symmetry kept."]}, "run_times": {"this_property": ["r²SCAN relaxation in a fixed cell, 8 runs (14 atoms, 240 k-points): from 20 s to 32 s (both of those: 4 steps) on 16 vCPUs (Intel Xeon), summing to 3.5 min.", "r²SCAN single point with band energies, 3 runs (14 atoms): from 29 s (160 k-points, bands at 53 k-points) to 37 s (160 k-points, bands at 34 k-points) on 4 vCPUs (Intel Xeon), summing to 1.7 min.", "Together these used 63 vCPU-minutes."]}}